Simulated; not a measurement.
{"formula": "Sr2Au3Ge", "space_group": "Pmm2", "property": "Mössbauer parameters", "of": {"nucleus": "197Au"}, "method": {"name": "r²SCAN", "program": "dft", "known_error": "Those of linear gold(I) were 11 to 38% too small, and those of square-planar gold(III) up to 1.9 mm/s off, most of all where the measured one is near zero."}, "notes": ["Spin–orbit coupling is left out, which can move the gradients at and beside Au. In our tests it moved some heavy elements' by next to nothing, and Bi's in Bi₂Se₃ by over half.", "Where the asymmetry is near 1, the signs and Vzz's axis say little.", "The line was fitted to shifts from −1.47 to +2.45 mm/s, so one outside that range may be further off."], "structure": {"cell": {"a": 4.033, "b": 4.649, "c": 8.009}, "sites": [["Sr", "1a", 0, 0, 0], ["Sr", "1b", 0, 0.5, 0.4834], ["Au", "1c", 0.5, 0, 0.3307], ["Au", "1c", 0.5, 0, 0.6818], ["Au", "1d", 0.5, 0.5, 0.1375], ["Ge", "1d", 0.5, 0.5, 0.8127]], "relaxed_in": "r²SCAN", "starting_structure": "a calculated one from the Alexandria database"}, "values": {"sites": {"Au1": {"isomer_shift_mm_per_s": null, "quadrupole_splitting_mm_per_s": 3.87, "Vzz_1e21_V_per_m2": 35.9, "asymmetry": 0.29, "Vzz_axis": "along a"}, "Au2": {"isomer_shift_mm_per_s": null, "quadrupole_splitting_mm_per_s": 5.07, "Vzz_1e21_V_per_m2": 41.9, "asymmetry": 0.95, "Vzz_axis": "along a"}, "Au3": {"isomer_shift_mm_per_s": null, "quadrupole_splitting_mm_per_s": 4.25, "Vzz_1e21_V_per_m2": 36.4, "asymmetry": 0.79, "Vzz_axis": "along a"}}}, "ground_state": {"method": "r²SCAN", "program": "dft", "energy_above_hull_meV_per_atom": 25, "magnetic_order": "none"}, "notes_on_the_results": {"notes": ["The parameters are for atoms at rest. Velocities are for the γ ray of 77.3 keV. The splitting has the sign of eQVzz, for the ground level's tabulated quadrupole moment Q of +547 mb (Stone, IAEA, INDC(NDS)-0833, 2021). A site's number counts its element's sites in the structure's order.", "At Au1 the isomer shift comes out as +5.07 mm/s.", "At Au2 the isomer shift comes out as +4.37 mm/s.", "At Au3 the isomer shift comes out as +5.19 mm/s.", "By Löwdin's projections in the DFT code, Au1's d orbitals hold 9.73 electrons, and dxy + dx²−y² − (dxz + dyz)/2 − dz² is 0.00, with z along the axis of Vzz; Au2's d orbitals hold 9.65 electrons, and dxy + dx²−y² − (dxz + dyz)/2 − dz² is −0.06, with z along the axis of Vzz; Au3's d orbitals hold 9.68 electrons, and dxy + dx²−y² − (dxz + dyz)/2 − dz² is −0.03, with z along the axis of Vzz. These counts move charge from anions to cations, so they compare only between sites with like neighbours, and to about 0.03 electron. A positive imbalance makes Vzz more positive, but uneven p orbitals, which aren't counted, often outweigh it.", "The isomer shift is against a source in Pt, from the density at the nucleus by a straight line that is fitted to the measured shifts of 12 sites. It misses those by nearly a fifth of their range, so the shift isn't given as a value."]}, "run_times": {"this_property": ["r²SCAN single point with electric field gradients (6 atoms, 2,520 k-points): 4.4 min on 4 vCPUs (Intel Xeon).", "r²SCAN single point with electric field gradients on a coarser k-mesh as a check (6 atoms, 1,296 k-points): 90 s on 4 vCPUs (Intel Xeon).", "r²SCAN single point (6 atoms, 576 k-points): 48 s on 4 vCPUs (AMD EPYC).", "Together these used 27 vCPU-minutes."]}}